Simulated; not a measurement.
{"formula": "W3Te2Se4", "space_group": "P-6m2", "property": "point defect", "of": {"defect": "Nb on W's site", "site": ["W", "2h", "1/3", "2/3", 0.3295]}, "method": {"name": "HSE06 supercell at one k-point, with the atoms held where r²SCAN+rVV10 left them after a search in PBEsol, and corrected for its size", "program": "VASP 6.6.1, with our DFT code for the band gap and the permittivities, and pydefect 0.10.1 for the correction"}, "notes": ["Charges from +1 to −1 were calculated, in a supercell of 81 atoms whose images lie 10.1 Å apart. There, at one mean-value k-point, away from Γ, VASP relaxed eleven defect structures with PBEsol, and then, with r²SCAN+rVV10, the best at each charge that the defect held. A relaxation stops, often at its first step in the second functional, once it is predicted to gain under 4 meV more in the first or 8 meV in the second, and that gain is counted. One that runs out of steps may have up to 50 meV left. The size correction (after Kumagai and Oba) uses a static permittivity of 6.0 to 16.1 by axis. Of two sites it is on the one that is lowest at a charge of +1, by 0.30 eV in PBEsol. Its other charges were started only there, and on another site its levels may differ.", "The remaining notes are on the crystal's structure and ground state.", "Without spin–orbit coupling, a narrow gap in r²SCAN+rVV10 of a compound of Sb, Te, Hg or Tl can be too wide as well as too narrow.", "With spin–orbit coupling a gap in r²SCAN+rVV10 is usually too narrow, so it needn't be nearer the real one than the gap without."], "caution": "Some of these results are doubtful; see the notes after them.", "structure": {"cell": {"a": 3.373, "c": 20.91}, "sites": [["W", "1a", 0, 0, 0], ["W", "2h", "1/3", "2/3", 0.3295], ["Te", "2h", "1/3", "2/3", 0.0893], ["Se", "2g", 0, 0, 0.251], ["Se", "2g", 0, 0, 0.4079]], "relaxed_in": "r²SCAN+rVV10", "starting_structure": "a calculated one from the Alexandria database"}, "values": {}, "ground_state": {"method": "r²SCAN+rVV10", "program": "our DFT code", "energy_above_hull_meV_per_atom": 50, "magnetic_order": "none"}, "notes_on_the_results": {"notes": ["VASP then ran HSE06 on three of the defect's structures and on the perfect cell, with the atoms held. Those are the states that were stable in r²SCAN or might become so, with any other spin that lay lowest in PBEsol but that neither of the two could hold, and the hybrid hasn't tested any other charge. The valence-band top is the perfect cell's highest level, moved by r²SCAN's step from its k-point to the true top, and the gap of 1.1 eV is HSE06's by our DFT code. These values leave out spin–orbit coupling, which narrows the ground state's gap by 0.24 eV.", "Its levels in HSE06 aren't settled, since not every run finished soundly.", "Counting from the valence-band top, the study from r²SCAN+rVV10's energies, in the same gap, has (0/−1) shallow, about 0.079 eV from the valence-band top by a hydrogen-like model.", "These further numbers aren't settled. By HSE06's own states, at 0 and −1, (0/−1) lies 0.03 eV above the valence-band top."], "on_the_method": {"known_error": "Only two deep acceptors' levels were checked, which were 0.06 and 0.13 eV deeper than measured."}}, "run_times": {"this_property": ["Our DFT code, r²SCAN single point, 2 runs (9 atoms): 12 s (98 k-points) and 16 s (242 k-points) on 4 vCPUs (AMD EPYC).", "Our DFT code, r²SCAN single point with band energies, 2 runs (9 atoms, 98 k-points): 12 s (bands at 6 k-points) and 16 s (bands at 39 k-points) on 4 vCPUs (AMD EPYC).", "Our DFT code, HSE06 single point with band energies (9 atoms, 128 k-points, bands at 3 k-points): 1.8 min on 16 vCPUs (AMD EPYC).", "Our DFT code, r²SCAN single point with band energies (9 atoms, 162 k-points, bands at 4 k-points): 12 s on 4 vCPUs (AMD EPYC).", "Our DFT code, r²SCAN DFPT Γ-point phonons, permittivity and Born charges with their ground state (9 atoms, 242 k-points, further k-points of its own for the field's response): 75 s on 16 vCPUs (AMD EPYC).", "pydefect, finite-size charge corrections, 12 runs: 2 to 4 s each on 4 vCPUs (AMD EPYC), summing to 36 s.", "Its runs, timed or not, include those on the perfect crystal, and the semilocal search for the defect's structures."]}}